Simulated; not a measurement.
{"formula": "Rb3La2NdTe6", "space_group": "C2/m", "property": "band gap", "method": {"name": "HSE06, without phonons or spin–orbit coupling", "program": "our DFT code", "known_error": "In our tests on six semiconductors with 4f electrons in the core, HSE06's gap was narrower than the measured one, mostly an edge of absorption, by 0.35 eV on average and by up to 0.6."}, "notes": ["Spin–orbit coupling, which is left out, may narrow this gap.", "In our tests on 257 tellurides, it took 0.2 eV off the gap in the median, and up to 0.6.", "HSE06's band edges were sought on its k-mesh, at points where the ground state's bands lie at or near their edges, and where its own levels pointed to a narrower gap. So a place that symmetry doesn't fix is usually taken from those bands, and is only rough.", "Real 4f levels can lie within the gap, and absorb light below it.", "The gap with spin–orbit coupling isn't calculated, since our PAW files with 4f electrons in the core are only scalar-relativistic.", "Coordinates of k are in the reciprocal axes of the conventional cell.", "The remaining notes are on the crystal's structure and ground state.", "Nd is calculated as trivalent, with its 4f electrons held in the core, so their moment and levels are left out. Its PAW file is pslibrary's, regenerated with an added f projector that was set by agreement with VASP."], "values": {"band_gap_eV": 2.13, "gap_type": "indirect", "valence_top_at": "Γ", "conduction_bottom_at": "zone-boundary point k = (0, 1, 0)", "least_direct_gap_eV": 2.55, "least_direct_gap_at": "near k = (0.03, 0.89, −0.03)", "band_gap_with_spin_orbit_eV": null}, "structure": {"cell": {"a": 8.101, "b": 14.031, "c": 8.85, "beta": 107.77}, "sites": [["Rb", "2a", 0, 0, 0], ["Rb", "4g", 0, 0.3323, 0], ["La", "4h", 0, 0.1665, 0.5], ["Nd", "2d", 0, 0.5, 0.5], ["Te", "4i", 0.2407, 0, 0.7097], ["Te", "8j", 0.2344, 0.3353, 0.7093]], "relaxed_in": "r²SCAN+rVV10", "starting_structure": "a calculated one from the Alexandria database"}, "ground_state": {"method": "r²SCAN+rVV10", "program": "our DFT code", "energy_above_hull_meV_per_atom": 0, "band_gap_eV": 1.81, "magnetic_order_without_4f_moments": "none"}, "run_times": {"this_property": ["Our DFT code, HSE06 single point with band energies (12 atoms, 3×3×3 k-mesh, bands at 8 k-points): 7.5 min on 16 vCPUs (Intel Xeon)."]}}